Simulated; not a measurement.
{"material": "amorphous SiO₂/largely crystalline HfO₂ with an oxide layer of 75% Li and 25% Ca", "family": "dipole layers between amorphous silica and largely crystalline hafnia", "design": {"dopant": "Li", "codopant": "Ca", "share": 25}, "added_cations_1e14_per_cm2": {"Ca": 1.81, "Li": 5.44}, "method": "Learned potentials made this structure. NEP89 quenched the two films, and PET-MAD relaxed them, and then, with every mass set to 25 u, melted the middle of the stack at 5000 K, held it at 3200 K for 4.5 ps, cooled it to 1400 K in 9 ps and then to 100 K, and relaxed it. r²SCAN at 500 eV (PAW, Γ point, dipole correction) then relaxed it for up to 12 steps, towards 0.12 eV/Å. Atoms tagged 0 stayed where the potentials put them, and those tagged 2 moved as one body. The undoped stacks' and crystalline oxides' values were calculated beforehand in the DFT code, with the same PAW files. A threshold shift is the vacuum step of a blank, which is the same stack with a layer of HfO₂, less this stack's.", "check_against_measurements": "This method missed its check: for six elements, differences between mean shifts were 0.32 V off, where 0.25 was allowed and predicting no change gives 0.44. That supports a large change's direction, and not its size. The other quantities are unchecked. No measured shift was compared for Ca. No measured shift was compared for Li.", "limits": "There is no silicon channel, gate metal or fixed charge, and the layer was put at the interface by hand. The potentials have no explicit long-range electrostatics. PET-MAD's energies favour large dipoles more than r²SCAN's do, so it probably exaggerates differences between layers. The slab's free faces can set its gap. The melt's height is fixed by an assumed volume for each oxide, which the added thickness mostly repeats.", "note": "This is one small glass. Its step scatters from glass to glass by 0.6 to 1.2 V, depending on the layer, so only the mean of many is a prediction. A state's shares are as the DFT code divides it among the atoms, and another division would give other shares.", "zero_of_the_shifts": "The blank only adds HfO₂ to HfO₂, which should shift nothing, yet its vacuum step lies 0.26 ± 0.05 V from that of the stack with no layer, for an unknown cause. So the zero of these shifts is unsure by about that much, and those from the blank were mostly more negative than the measured ones.", "threshold_shift_of_all_cells_V": {"mean": -0.872, "standard_error": 0.086, "cells": 127, "mean_from_the_stack_with_no_layer": -0.613}, "r2SCAN": {"vacuum_step_hafnia_less_silica_eV": -1.18, "slab_gap_eV": 4.233, "highest_filled_state_shares": {"O": 0.94, "Si": 0.04, "Hf": 0.0, "Li": 0.0, "Ca": 0.02}, "lowest_empty_state_shares": {"O": 0.41, "Si": 0.0, "Hf": 0.58, "Li": 0.0, "Ca": 0.0}, "threshold_shift_V": 0.446, "largest_force_left_eV_per_angstrom": 0.114, "dopants": {"Ca": {"effective_coordination_number": 4.59, "oxygen_bond_angstrom": 2.288, "share_of_its_oxygens_on_Si": 0.7, "share_of_its_oxygens_on_Hf": 0.4}, "Li": {"effective_coordination_number": 3.04, "oxygen_bond_angstrom": 1.921, "share_of_its_oxygens_on_Si": 0.69, "share_of_its_oxygens_on_Hf": 0.44}}, "Si_O_Si_bridges": 41, "oxygens_on_one_Si": 14, "O_O_bonds": 0}, "structure_from_the_learned_potentials": {"cell_angstrom": [10.5, 10.5, 28.0], "elements": "O O Si O O O O O O O Si O O O Si Si O O Si Si O O Si Si O O Si O Si Si O Si Si Si Si Si O Si Si O Si O Si O O O O O Si O O O O O O Si O O O O O O O Si O O Si O O O O O O Hf Hf Hf O O O Hf O O O O O Hf O O O Hf Hf Hf O O O Hf O O O O O Hf O O O O O O O Hf O O O O Hf O Hf O O Hf Hf O O O Hf O O O O O Hf O Hf Hf Hf Hf O Hf O O O Hf O Hf O Li Li Li O Li Ca Li O Ca O O Li", "tags": "1010001011010010111101101000001110001111111110101111000010000010000101112211222121112211111212222121121221212212111112122111222222211112111222211111111111111", "positions_angstrom": [[8.56, 9.112, 10.059], [10.096, 2.97, 6.156], [1.04, 9.486, 11.122], [10.276, 7.886, 8.279], [8.275, 9.634, 7.636], [0.673, 5.413, 7.397], [0.016, 3.166, 10.972], [6.567, 9.819, 5.491], [1.011, 6.305, 9.848], [2.608, 9.72, 11.555], [7.968, 6.648, 6.505], [4.456, 3.767, 19.096], [10.433, 0.871, 7.7], [6.603, 4.826, 8.497], [6.219, 0.03, 12.705], [10.237, 1.318, 6.146], [6.415, 5.862, 11.018], [8.455, 0.868, 15.057], [9.956, 7.261, 15.815], [0.086, 6.614, 11.16], [8.426, 7.992, 5.649], [9.033, 6.57, 11.07], [0.228, 3.872, 12.4], [3.906, 7.888, 8.055], [0.606, 5.468, 12.227], [9.047, 0.356, 5.521], [1.273, 0.52, 8.531], [5.052, 3.951, 6.675], [8.095, 9.594, 6.023], [8.754, 8.41, 8.587], [5.775, 3.31, 10.674], [3.959, 8.731, 11.192], [3.129, 2.695, 9.765], [2.573, 0.771, 5.991], [4.541, 2.48, 7.126], [5.128, 10.182, 6.156], [6.261, 10.002, 14.239], [2.015, 2.608, 14.408], [8.851, 0.034, 10.918], [7.695, 0.011, 12.03], [6.634, 4.566, 10.122], [3.875, 7.329, 11.908], [4.919, 2.779, 11.932], [2.821, 4.211, 9.942], [0.698, 8.025, 11.671], [2.347, 10.496, 7.427], [9.407, 3.71, 13.295], [4.578, 6.407, 7.906], [9.259, 2.991, 9.983], [8.819, 1.404, 10.035], [8.112, 3.969, 10.55], [10.012, 5.982, 16.925], [7.896, 7.128, 8.074], [5.435, 1.147, 6.838], [3.135, 2.264, 6.33], [9.962, 4.317, 7.118], [5.222, 9.633, 11.758], [4.354, 2.448, 8.732], [2.32, 7.533, 7.816], [6.473, 6.124, 6.148], [8.878, 5.3, 6.395], [1.109, 0.936, 5.311], [4.066, 8.548, 9.557], [0.96, 6.769, 8.291], [9.624, 3.639, 8.565], [4.681, 8.892, 7.041], [5.628, 5.337, 7.298], [1.838, 1.778, 9.333], [3.78, 10.468, 5.232], [10.319, 10.441, 11.66], [3.661, 1.999, 11.188], [1.006, 9.784, 9.536], [5.818, 5.684, 20.758], [7.073, 2.182, 22.339], [9.176, 2.652, 15.061], [5.715, 2.031, 18.481], [8.541, 5.687, 20.944], [5.819, 2.183, 20.757], [5.781, 0.434, 22.714], [2.301, 8.234, 16.825], [5.779, 7.439, 22.713], [8.768, 6.921, 14.77], [5.676, 1.574, 12.767], [6.956, 3.619, 18.534], [0.526, 3.935, 22.705], [9.657, 7.435, 21.232], [4.536, 5.258, 16.916], [9.852, 7.379, 19.167], [1.643, 4.131, 18.396], [7.558, 9.848, 15.966], [3.23, 3.671, 17.24], [7.075, 9.181, 22.339], [6.345, 0.505, 17.07], [3.293, 2.186, 20.953], [5.821, 9.18, 20.755], [9.655, 3.935, 21.231], [0.527, 0.434, 22.706], [5.786, 5.996, 14.217], [8.543, 9.184, 20.945], [7.925, 4.267, 15.677], [0.579, 2.242, 15.019], [4.405, 7.438, 21.243], [9.805, 4.132, 19.143], [8.222, 7.433, 22.762], [2.967, 3.935, 22.765], [6.357, 8.203, 16.323], [5.779, 3.937, 22.714], [2.134, 1.808, 17.716], [8.22, 3.935, 22.757], [1.818, 9.184, 22.339], [9.884, 0.623, 19.098], [0.525, 7.435, 22.706], [7.704, 9.367, 18.253], [9.366, 8.698, 16.459], [5.557, 5.514, 18.574], [9.552, 2.698, 17.093], [0.455, 2.324, 18.544], [0.569, 5.679, 20.749], [4.688, 2.376, 16.863], [1.819, 5.683, 22.338], [7.074, 5.685, 22.338], [0.993, 7.569, 15.419], [4.681, 0.348, 19.118], [1.637, 3.304, 12.954], [9.656, 0.436, 21.233], [3.291, 9.187, 20.953], [2.966, 0.436, 22.768], [3.291, 5.686, 20.952], [0.566, 2.183, 20.751], [8.222, 0.434, 22.76], [4.407, 0.436, 21.244], [2.741, 3.768, 15.302], [8.488, 4.416, 17.593], [5.664, 9.157, 18.302], [9.727, 9.231, 18.462], [4.407, 3.937, 21.242], [2.254, 6.806, 18.102], [6.985, 6.39, 15.567], [1.161, 9.445, 17.746], [0.568, 9.18, 20.751], [8.539, 2.184, 20.945], [1.82, 2.184, 22.337], [2.965, 7.435, 22.766], [0.678, 5.843, 18.699], [3.934, 9.375, 16.968], [7.462, 7.354, 10.772], [4.511, 4.642, 14.582], [2.82, 0.158, 18.208], [4.926, 7.409, 19.017], [5.386, 6.316, 12.483], [4.563, 0.608, 15.465], [2.881, 0.876, 12.408], [4.439, 3.985, 12.837], [2.91, 5.319, 11.734], [7.239, 6.045, 17.65], [2.914, 1.307, 14.185], [8.171, 5.23, 12.114]]}, "structure_after_r2SCAN": {"cell_angstrom": [10.5, 10.5, 28.0], "elements": "O O Si O O O O O O O Si O O O Si Si O O Si Si O O Si Si O O Si O Si Si O Si Si Si Si Si O Si Si O Si O Si O O O O O Si O O O O O O Si O O O O O O O Si O O Si O O O O O O Hf Hf Hf O O O Hf O O O O O Hf O O O Hf Hf Hf O O O Hf O O O O O Hf O O O O O O O Hf O O O O Hf O Hf O O Hf Hf O O O Hf O O O O O Hf O Hf Hf Hf Hf O Hf O O O Hf O Hf O Li Li Li O Li Ca Li O Ca O O Li", "tags": "1010001011010010111101101000001110001111111110101111000010000010000101112211222121112211111212222121121221212212111112122111222222211112111222211111111111111", "positions_angstrom": [[8.568, 9.134, 10.055], [10.096, 2.97, 6.156], [1.031, 9.517, 11.127], [10.276, 7.886, 8.279], [8.275, 9.634, 7.636], [0.673, 5.413, 7.397], [0.001, 3.189, 10.99], [6.567, 9.819, 5.491], [1.036, 6.33, 9.85], [2.601, 9.757, 11.558], [7.968, 6.648, 6.505], [4.407, 3.947, 19.137], [10.433, 0.871, 7.7], [6.603, 4.826, 8.497], [6.208, 0.1, 12.702], [10.237, 1.318, 6.146], [6.437, 5.903, 11.023], [8.373, 1.072, 15.111], [9.912, 7.461, 15.858], [0.095, 6.65, 11.147], [8.426, 7.992, 5.649], [9.043, 6.586, 11.027], [0.221, 3.932, 12.399], [3.906, 7.888, 8.055], [0.616, 5.519, 12.218], [9.047, 0.356, 5.521], [1.273, 0.52, 8.531], [5.052, 3.951, 6.675], [8.095, 9.594, 6.023], [8.754, 8.41, 8.587], [5.735, 3.378, 10.666], [3.957, 8.78, 11.19], [3.122, 2.708, 9.759], [2.573, 0.771, 5.991], [4.541, 2.48, 7.126], [5.128, 10.182, 6.156], [6.255, 10.11, 14.246], [1.993, 2.713, 14.432], [8.843, 0.053, 10.913], [7.683, 0.045, 12.021], [6.639, 4.602, 10.125], [3.874, 7.38, 11.91], [4.899, 2.847, 11.938], [2.807, 4.224, 9.922], [0.689, 8.059, 11.674], [2.347, 10.496, 7.427], [9.396, 3.822, 13.298], [4.578, 6.407, 7.906], [9.255, 3.007, 9.988], [8.822, 1.419, 10.026], [8.101, 3.976, 10.551], [9.955, 6.186, 16.971], [7.896, 7.128, 8.074], [5.435, 1.147, 6.838], [3.135, 2.264, 6.33], [9.962, 4.317, 7.118], [5.205, 9.695, 11.765], [4.354, 2.448, 8.732], [2.32, 7.533, 7.816], [6.473, 6.124, 6.148], [8.878, 5.3, 6.395], [1.109, 0.936, 5.311], [4.062, 8.57, 9.555], [0.96, 6.769, 8.291], [9.624, 3.639, 8.565], [4.681, 8.892, 7.041], [5.628, 5.337, 7.298], [1.84, 1.775, 9.34], [3.78, 10.468, 5.232], [10.309, 10.469, 11.665], [3.646, 2.05, 11.2], [0.995, 9.791, 9.538], [5.792, 5.882, 20.808], [7.047, 2.38, 22.39], [9.158, 2.821, 15.1], [5.666, 2.202, 18.511], [8.515, 5.884, 20.995], [5.793, 2.38, 20.808], [5.755, 0.631, 22.764], [2.273, 8.404, 16.851], [5.753, 7.637, 22.764], [8.722, 7.143, 14.802], [5.682, 1.648, 12.753], [6.907, 3.79, 18.529], [0.5, 4.132, 22.756], [9.632, 7.632, 21.283], [4.485, 5.427, 16.954], [9.82, 7.576, 19.221], [1.59, 4.32, 18.447], [7.532, 10.012, 16.014], [3.176, 3.846, 17.284], [7.049, 9.379, 22.39], [6.306, 0.676, 17.106], [3.268, 2.383, 21.004], [5.796, 9.377, 20.806], [9.63, 4.132, 21.282], [0.501, 0.632, 22.757], [5.739, 6.156, 14.247], [8.517, 9.381, 20.996], [7.909, 4.467, 15.687], [0.547, 2.334, 15.018], [4.379, 7.635, 21.294], [9.738, 4.336, 19.189], [8.197, 7.63, 22.813], [2.942, 4.132, 22.816], [6.329, 8.388, 16.355], [5.754, 4.134, 22.765], [2.069, 1.991, 17.773], [8.194, 4.132, 22.808], [1.792, 9.381, 22.39], [9.848, 0.822, 19.142], [0.5, 7.632, 22.757], [7.67, 9.569, 18.301], [9.334, 8.89, 16.52], [5.506, 5.694, 18.611], [9.553, 2.926, 17.108], [0.405, 2.526, 18.598], [0.543, 5.876, 20.8], [4.608, 2.52, 16.91], [1.793, 5.88, 22.388], [7.049, 5.882, 22.389], [0.951, 7.749, 15.46], [4.649, 0.536, 19.17], [1.63, 3.379, 12.962], [9.63, 0.633, 21.284], [3.265, 9.385, 21.004], [2.941, 0.633, 22.819], [3.266, 5.884, 21.002], [0.54, 2.38, 20.802], [8.196, 0.631, 22.811], [4.381, 0.633, 21.295], [2.69, 3.886, 15.333], [8.443, 4.611, 17.614], [5.635, 9.343, 18.352], [9.702, 9.424, 18.523], [4.382, 4.135, 21.293], [2.199, 6.991, 18.142], [6.942, 6.564, 15.591], [1.133, 9.595, 17.789], [0.542, 9.377, 20.802], [8.513, 2.381, 20.996], [1.794, 2.382, 22.388], [2.94, 7.632, 22.817], [0.626, 6.034, 18.743], [3.899, 9.557, 17.025], [7.47, 7.406, 10.815], [4.491, 4.764, 14.599], [2.785, 0.337, 18.217], [4.895, 7.591, 19.062], [5.387, 6.366, 12.487], [4.553, 0.752, 15.491], [2.856, 0.93, 12.429], [4.44, 4.06, 12.848], [2.904, 5.362, 11.704], [7.174, 6.222, 17.674], [2.918, 1.433, 14.19], [8.181, 5.269, 12.115]]}, "run_times": ["melt and quench of 2 cells with the learned potential PET-MAD, 64 runs (157 atoms): 1,968 to 5,883 s each on 4 vCPUs (AMD EPYC, Intel Xeon).", "r²SCAN relaxation, 127 runs (157 atoms): 94 to 970 s each on 16 vCPUs (AMD EPYC, Intel Xeon).", "HSE06 single point, 4 runs (157 atoms): 369 to 795 s each on 16 vCPUs (AMD EPYC, Intel Xeon)."]}